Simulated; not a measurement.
{"material": "β-Al₀.₂₅In₀.₂₅Ga₁.₅O₃/β-Al₀.₅Ga₁.₅O₃ on β-Al₀.₅Ga₁.₅O₃(001)", "family": "junctions of β-Ga₂O₃'s alloys", "design": {"substrate": "beta-Al0.5Ga1.5O3", "face": "001", "first": "beta-Al0.25In0.25Ga1.5O3", "second": "beta-Al0.5Ga1.5O3"}, "junction": "β-Al₀.₂₅In₀.₂₅Ga₁.₅O₃/β-Al₀.₅Ga₁.₅O₃ on β-Al₀.₅Ga₁.₅O₃(001)", "structure": "β-gallia", "substrate": "β-Al₀.₅Ga₁.₅O₃", "face": "(001)", "method": {"program": "dft", "version": "0.2.0 for most permittivities and relaxations of superlattices", "settings": "PAW at 520 eV. Each layer is relaxed in r²SCAN as a strained bulk crystal. Its band edges are those of a dielectric-dependent hybrid, which is PBE0 with its share of exact exchange set once to the inverse of the layer's electronic permittivity in r²SCAN. r²SCAN adds the shifts from a finer k-mesh and from spin–orbit coupling. The potentials at the atoms of an r²SCAN superlattice line up the two layers, whose middles are held while the interfaces relax, and the barriers are the mean of its two interfaces'."}, "check_against_measurements": {"summary": "The barrier for electrons was compared with 10 measured junctions of β-(Al,Ga)₂O₃ on β-Ga₂O₃ (Bhuiyan et al., 2020, 2021 and 2023; Wakabayashi et al., 2018), each a valence offset from photoemission plus measured gaps, with up to 52% Al, which was rounded to eighths. Its mean error was 0.07 eV in a value and 0.12 eV in a change between two junctions, but nine of the ten come from one laboratory and are uncertain by 0.15 to 0.2 eV, and four are on (100), which isn't offered here since its calculated value depends by up to 0.2 eV on where the alloy's cell is cut. The barrier for holes, on which the type of alignment rests, failed its check, and the face's effect, alloys with In or more Al, other substrates and the gaps are unchecked.", "properties": {"barrier for electrons": {"bar": "met", "least_change_taken_as_resolved": "0.2 eV"}}, "failed": {"barrier for holes": "an error in a change of 0.133 eV, against a bar of 0.06 and 0.125 for predicting no change"}}, "warnings": "An alloy is one small ordered cell, the interfaces are undoped, and the atoms don't vibrate. Whether a layer could be grown, or would relax its strain, separate or take another structure, is untested.", "definitions": "The barrier for electrons is the second layer's conduction edge less the first's, and that for holes is the first's valence edge less the second's. Of the four methods, the last is the result, and the only one that the check against measurements speaks of. The substrate only sets the lattice in the plane. Strain is positive under tension, against a lattice that in an alloy is interpolated linearly between calculated ones.", "barriers_from_the_first_layer_into_the_second_eV": {"r²SCAN": {"electrons": 0.349, "holes": -0.039}, "HSE06": {"electrons": 0.355, "holes": -0.031}, "dielectric-dependent hybrid": {"electrons": 0.396, "holes": 0.039}, "that hybrid with spin–orbit coupling": {"electrons": 0.396, "holes": 0.039}}, "calculated_alignment": "between straddling and staggered, as one barrier is under 0.1 eV", "layers": [{"material": "β-Al₀.₂₅In₀.₂₅Ga₁.₅O₃", "is_an_ordered_model_of_an_alloy": true, "strains_along_the_cell_vectors_in_the_plane_percent": [-1.92, -2.05], "principal_strains_in_the_plane_percent": [-2.05, -1.92], "strain_along_the_growth_percent": 1.51, "mean_bonds_A": {"In–O": 2.127, "Al–O": 1.936, "Ga–O": 1.992, "Ga–O in tetrahedra": 1.839}, "electronic_permittivity_r2scan": 3.69, "share_of_exact_exchange": 0.271, "orbitals_of_the_edges_r2scan": {"valence": {"O 2p": 0.98, "Ga 4p": 0.007, "Ga 3d": 0.005}, "conduction": {"O 2s": 0.307, "O 2p": 0.038, "In 5s": 0.126, "Al 3s": 0.036, "Ga 4s": 0.472, "Ga 4p": 0.018}}, "gap_eV": {"r²SCAN": 3.06, "HSE06": 4.177, "dielectric-dependent hybrid": 5.111, "that hybrid with spin–orbit coupling": 5.112}, "structure_before_relaxing_A": {"symbols": ["O", "O", "O", "O", "O", "O", "O", "O", "O", "O", "O", "O", "In", "Al", "Ga", "Ga", "Ga", "Ga", "Ga", "Ga"], "cell": [[12.142, 0.0, 0.0], [0.0, 3.007, 0.0], [-1.364722, 0.0, 5.748975]], "positions": [[1.853311, 0.0, 0.632387], [7.924311, 1.5035, 0.632387], [5.671698, 0.0, 1.477487], [11.742698, 1.5035, 1.477487], [9.44505, 0.0, 2.512302], [3.37405, 1.5035, 2.512302], [1.332227, 0.0, 3.236673], [7.403227, 1.5035, 3.236673], [5.105579, 0.0, 4.271488], [-0.965421, 1.5035, 4.271488], [8.923967, 0.0, 5.116588], [2.852967, 1.5035, 5.116588], [7.585197, 0.0, 1.805178], [1.514197, 1.5035, 1.805178], [3.19208, 0.0, 3.943797], [9.26308, 1.5035, 3.943797], [10.769452, 0.0, 1.17854], [4.698452, 1.5035, 1.17854], [0.007826, 0.0, 4.570435], [6.078826, 1.5035, 4.570435]]}, "structure_after_relaxing_A": {"symbols": ["O", "O", "O", "O", "O", "O", "O", "O", "O", "O", "O", "O", "In", "Al", "Ga", "Ga", "Ga", "Ga", "Ga", "Ga"], "cell": [[12.142, 0.0, 0.0], [0.0, 3.007, 0.0], [-1.345089, 0.0, 5.766071]], "positions": [[1.876746, 0.0, 0.71334], [8.016455, 1.5035, 0.487207], [5.488608, -0.0, 1.351327], [11.841263, 1.5035, 1.497531], [9.594779, 0.0, 2.619541], [3.288438, 1.5035, 2.482579], [1.303861, -0.0, 3.18157], [7.453849, 1.5035, 3.375146], [5.052658, -0.0, 4.221537], [-0.851852, 1.5035, 4.371548], [9.051728, 0.0, 5.204969], [2.740847, 1.5035, 5.038729], [7.54955, -0.0, 1.837102], [1.488881, 1.5035, 1.846456], [3.16123, -0.0, 3.86744], [9.399532, 1.5035, 4.044149], [10.838432, 0.0, 1.225977], [4.487131, 1.5035, 1.06201], [0.141082, 0.0, 4.668043], [6.04589, 1.5035, 4.564507]]}}, {"material": "β-Al₀.₅Ga₁.₅O₃", "is_an_ordered_model_of_an_alloy": true, "strains_along_the_cell_vectors_in_the_plane_percent": [0.0, 0.0], "principal_strains_in_the_plane_percent": [0.0, 0.0], "strain_along_the_growth_percent": -0.04, "mean_bonds_A": {"Al–O": 1.941, "Ga–O": 1.989, "Ga–O in tetrahedra": 1.843}, "electronic_permittivity_r2scan": 3.56, "share_of_exact_exchange": 0.281, "orbitals_of_the_edges_r2scan": {"valence": {"O 2p": 0.984, "Ga 3d": 0.011}, "conduction": {"O 2s": 0.307, "O 2p": 0.046, "Al 3s": 0.075, "Ga 4s": 0.56, "Ga 4p": 0.012}}, "gap_eV": {"r²SCAN": 3.371, "HSE06": 4.501, "dielectric-dependent hybrid": 5.546, "that hybrid with spin–orbit coupling": 5.547}, "structure_before_relaxing_A": {"symbols": ["O", "O", "O", "O", "O", "O", "O", "O", "O", "O", "O", "O", "Al", "Ga", "Al", "Ga", "Ga", "Ga", "Ga", "Ga"], "cell": [[12.142, 0.0, 0.0], [0.0, 3.007, 0.0], [-1.381025, 0.0, 5.593022]], "positions": [[1.851517, 0.0, 0.615232], [7.922517, 1.5035, 0.615232], [5.667508, 0.0, 1.437407], [11.738508, 1.5035, 1.437407], [9.437926, 0.0, 2.44415], [3.366926, 1.5035, 2.44415], [1.323049, 0.0, 3.148871], [7.394049, 1.5035, 3.148871], [5.093466, 0.0, 4.155615], [-0.977534, 1.5035, 4.155615], [8.909457, 0.0, 4.977789], [2.838457, 1.5035, 4.977789], [7.580078, 0.0, 1.756209], [1.509078, 1.5035, 1.756209], [3.180897, 0.0, 3.836813], [9.251897, 1.5035, 3.836813], [10.76611, 0.0, 1.146569], [4.69511, 1.5035, 1.146569], [-0.005135, 0.0, 4.446452], [6.065865, 1.5035, 4.446452]]}, "structure_after_relaxing_A": {"symbols": ["O", "O", "O", "O", "O", "O", "O", "O", "O", "O", "O", "O", "Al", "Ga", "Al", "Ga", "Ga", "Ga", "Ga", "Ga"], "cell": [[12.142, 0.0, 0.0], [0.0, 3.007, 0.0], [-1.398956, 0.0, 5.590977]], "positions": [[1.877135, 0.0, 0.618716], [7.864359, 1.5035, 0.645407], [5.711244, -0.0, 1.439078], [11.747509, 1.5035, 1.44477], [9.363548, 0.0, 2.403462], [3.390356, 1.5035, 2.484016], [1.379497, -0.0, 3.187515], [7.352688, 1.5035, 3.106961], [5.0318, 0.0, 4.151899], [-1.004464, 1.5035, 4.146208], [8.865909, -0.0, 4.972262], [2.878685, 1.5035, 4.94557], [7.536525, -0.0, 1.753501], [1.518086, 1.5035, 1.78047], [3.20652, 0.0, 3.837476], [9.224958, 1.5035, 3.810507], [10.737857, 0.0, 1.147074], [4.699772, 1.5035, 1.14132], [0.005188, -0.0, 4.443904], [6.043272, 1.5035, 4.449657]]}}], "superlattice": {"thicknesses_A": {"β-Al₀.₂₅In₀.₂₅Ga₁.₅O₃": 14.4, "β-Al₀.₅Ga₁.₅O₃": 14.0}, "atoms_held": [1, 4, 7, 10, 13, 16, 19, 21, 23, 25, 26, 28, 31, 34, 37, 39, 41, 44, 46, 48, 51, 53, 54, 56, 58, 60, 63, 66, 69, 72, 75, 78, 80, 82, 85, 88, 91, 93, 95, 98], "structure_before_relaxing_A": {"symbols": ["O", "O", "O", "O", "O", "O", "O", "O", "O", "O", "O", "O", "O", "O", "O", "O", "O", "O", "O", "O", "O", "O", "O", "O", "O", "O", "O", "O", "O", "O", "In", "In", "In", "Al", "Al", "Al", "Ga", "Ga", "Ga", "Ga", "Ga", "Ga", "Ga", "Ga", "Ga", "Ga", "Ga", "Ga", "Ga", "Ga", "O", "O", "O", "O", "O", "O", "O", "O", "O", "O", "O", "O", "O", "O", "O", "O", "O", "O", "O", "O", "O", "O", "O", "O", "O", "O", "O", "O", "O", "O", "Al", "Al", "Ga", "Ga", "Al", "Al", "Al", "Ga", "Ga", "Ga", "Ga", "Ga", "Ga", "Ga", "Ga", "Ga", "Ga", "Ga", "Ga", "Ga"], "cell": [[12.142, 0.0, 0.0], [0.0, 3.007, 0.0], [5.281888, 0.0, 28.39262]], "positions": [[1.876746, 0.0, 0.71334], [12.673657, 0.0, 6.479411], [11.328568, 0.0, 12.245482], [8.016455, 1.5035, 0.487207], [6.671366, 1.5035, 6.253278], [5.326277, 1.5035, 12.019349], [5.488608, 0.0, 1.351327], [4.143519, 0.0, 7.117398], [2.79843, 0.0, 12.883469], [11.841263, 1.5035, 1.497531], [10.496174, 1.5035, 7.263602], [9.151085, 1.5035, 13.029673], [9.594779, 0.0, 2.619541], [8.24969, 0.0, 8.385612], [6.904601, 0.0, 14.151683], [3.288438, 1.5035, 2.482579], [1.943349, 1.5035, 8.24865], [12.74026, 1.5035, 14.014721], [1.303861, 0.0, 3.18157], [12.100772, 0.0, 8.947641], [7.453849, 1.5035, 3.375146], [6.10876, 1.5035, 9.141217], [5.052658, 0.0, 4.221537], [3.707569, 0.0, 9.987608], [11.290148, 1.5035, 4.371548], [9.945059, 1.5035, 10.137619], [9.051728, 0.0, 5.204969], [7.706639, 0.0, 10.97104], [2.740847, 1.5035, 5.038729], [13.537758, 1.5035, 10.8048], [7.54955, 0.0, 1.837102], [6.204461, 0.0, 7.603173], [4.859372, 0.0, 13.369244], [1.488881, 1.5035, 1.846456], [12.285792, 1.5035, 7.612527], [10.940703, 1.5035, 13.378598], [3.16123, 0.0, 3.86744], [1.816141, 0.0, 9.633511], [9.399532, 1.5035, 4.044149], [8.054443, 1.5035, 9.81022], [10.838432, 0.0, 1.225977], [9.493343, 0.0, 6.992048], [8.148254, 0.0, 12.758119], [4.487131, 1.5035, 1.06201], [3.142042, 1.5035, 6.828081], [13.938953, 1.5035, 12.594152], [12.283082, 0.0, 4.668043], [10.937993, 0.0, 10.434114], [6.04589, 1.5035, 4.564507], [4.700801, 1.5035, 10.330578], [9.956934, 0.0, 17.829382], [8.557978, 0.0, 23.420359], [3.802158, 1.5035, 17.856073], [14.545202, 1.5035, 23.44705], [13.791043, 0.0, 18.649744], [12.392087, 0.0, 24.240721], [7.685308, 1.5035, 18.655436], [6.286352, 1.5035, 24.246413], [5.301347, 0.0, 19.614128], [16.044391, 0.0, 25.205105], [11.470155, 1.5035, 19.694682], [10.071199, 1.5035, 25.285659], [10.858252, 0.0, 14.807204], [9.459296, 0.0, 20.398181], [8.06034, 0.0, 25.989158], [4.689443, 1.5035, 14.72665], [15.432487, 1.5035, 20.317627], [14.033531, 1.5035, 25.908604], [14.510555, 0.0, 15.771588], [13.111599, 0.0, 21.362565], [11.712643, 0.0, 26.953542], [8.474291, 1.5035, 15.765897], [7.075335, 1.5035, 21.356874], [5.676379, 1.5035, 26.947851], [6.202664, 0.0, 16.591951], [4.803708, 0.0, 22.182928], [15.546752, 0.0, 27.773905], [12.35744, 1.5035, 16.565259], [10.958484, 1.5035, 22.156236], [9.559528, 1.5035, 27.747213], [15.616324, 0.0, 18.964167], [14.217368, 0.0, 24.555144], [9.597885, 1.5035, 18.991136], [8.198929, 1.5035, 24.582113], [12.685275, 0.0, 15.457165], [11.286319, 0.0, 21.048142], [9.887363, 0.0, 26.639119], [6.561713, 1.5035, 15.430196], [5.162757, 1.5035, 21.021173], [15.905801, 1.5035, 26.61215], [6.675656, 0.0, 18.35774], [5.2767, 0.0, 23.948717], [12.779571, 1.5035, 18.351986], [11.380615, 1.5035, 23.942963], [9.483943, 0.0, 16.063593], [8.084987, 0.0, 21.65457], [6.686031, 0.0, 27.245547], [3.380027, 1.5035, 16.069346], [14.123071, 1.5035, 21.660323], [12.724115, 1.5035, 27.2513]]}, "structure_after_relaxing_A": {"symbols": ["O", "O", "O", "O", "O", "O", "O", "O", "O", "O", "O", "O", "O", "O", "O", "O", "O", "O", "O", "O", "O", "O", "O", "O", "O", "O", "O", "O", "O", "O", "In", "In", "In", "Al", "Al", "Al", "Ga", "Ga", "Ga", "Ga", "Ga", "Ga", "Ga", "Ga", "Ga", "Ga", "Ga", "Ga", "Ga", "Ga", "O", "O", "O", "O", "O", "O", "O", "O", "O", "O", "O", "O", "O", "O", "O", "O", "O", "O", "O", "O", "O", "O", "O", "O", "O", "O", "O", "O", "O", "O", "Al", "Al", "Ga", "Ga", "Al", "Al", "Al", "Ga", "Ga", "Ga", "Ga", "Ga", "Ga", "Ga", "Ga", "Ga", "Ga", "Ga", "Ga", "Ga"], "cell": [[12.142, 0.0, 0.0], [0.0, 3.007, 0.0], [5.281888, 0.0, 28.39262]], "positions": [[1.85366, -0.0, 0.720826], [12.673657, 0.0, 6.479411], [11.355137, 0.0, 12.248851], [8.051624, 1.5035, 0.471339], [6.671366, 1.5035, 6.253278], [5.313616, 1.5035, 12.004912], [5.497818, 0.0, 1.436621], [4.143519, 0.0, 7.117398], [2.759071, -0.0, 12.848132], [11.832441, 1.5035, 1.483366], [10.496174, 1.5035, 7.263602], [9.178898, 1.5035, 13.043896], [9.599296, 0.0, 2.624596], [8.24969, 0.0, 8.385612], [6.869008, -0.0, 14.078976], [3.280162, 1.5035, 2.485047], [1.943349, 1.5035, 8.24865], [12.751796, 1.5035, 14.064873], [1.298333, -0.0, 3.182982], [12.100772, 0.0, 8.947641], [7.45721, 1.5035, 3.373575], [6.10876, 1.5035, 9.141217], [5.045151, 0.0, 4.248845], [3.707569, 0.0, 9.987608], [11.289143, 1.5035, 4.373947], [9.945059, 1.5035, 10.137619], [9.051728, 0.0, 5.204969], [7.714961, 0.0, 10.968773], [2.740847, 1.5035, 5.038729], [13.517698, 1.5035, 10.798829], [7.566303, -0.0, 1.818838], [6.204461, 0.0, 7.603173], [4.801918, -0.0, 13.33258], [1.47974, 1.5035, 1.856136], [12.285792, 1.5035, 7.612527], [10.979748, 1.5035, 13.384104], [3.162559, 0.0, 3.868119], [1.816141, 0.0, 9.633511], [9.393843, 1.5035, 4.043303], [8.054443, 1.5035, 9.81022], [10.825328, -0.0, 1.221693], [9.493343, 0.0, 6.992048], [8.165686, -0.0, 12.742309], [4.518172, 1.5035, 1.094246], [3.142042, 1.5035, 6.828081], [13.897777, 1.5035, 12.594747], [12.283082, 0.0, 4.668043], [10.944544, -0.0, 10.43033], [6.04589, 1.5035, 4.564507], [4.696322, 1.5035, 10.317311], [9.987832, 0.0, 17.838393], [8.557978, 0.0, 23.420359], [3.781319, 1.5035, 17.859447], [14.545202, 1.5035, 23.44705], [13.791043, 0.0, 18.649744], [12.397541, 0.0, 24.256387], [7.685308, 1.5035, 18.655436], [6.281207, 1.5035, 24.226114], [5.301347, 0.0, 19.614128], [16.060937, 0.0, 25.224981], [11.470155, 1.5035, 19.694682], [10.062035, 1.5035, 25.270478], [10.828687, -0.0, 14.736246], [9.459296, 0.0, 20.398181], [8.037092, -0.0, 25.976532], [4.699049, 1.5035, 14.871622], [15.432487, 1.5035, 20.317627], [14.059676, 1.5035, 25.899198], [14.471127, -0.0, 15.704553], [13.111599, 0.0, 21.362565], [11.665995, -0.0, 26.954048], [8.533197, 1.5035, 15.803791], [7.075335, 1.5035, 21.356874], [5.727645, 1.5035, 26.967159], [6.252246, 0.0, 16.608089], [4.803708, 0.0, 22.182928], [15.644954, 0.0, 27.828104], [12.340671, 1.5035, 16.544236], [10.958484, 1.5035, 22.156236], [9.476109, 1.5035, 27.695396], [15.616324, 0.0, 18.964167], [14.242458, 0.0, 24.561625], [9.597885, 1.5035, 18.991136], [8.174965, 1.5035, 24.581584], [12.6343, -0.0, 15.411375], [11.286319, 0.0, 21.048142], [9.848264, -0.0, 26.601179], [6.641782, 1.5035, 15.469151], [5.162757, 1.5035, 21.021173], [15.946878, 1.5035, 26.662576], [6.684185, 0.0, 18.37405], [5.2767, 0.0, 23.948717], [12.767499, 1.5035, 18.344249], [11.380615, 1.5035, 23.942963], [9.529614, 0.0, 16.06812], [8.084987, 0.0, 21.65457], [6.719615, 0.0, 27.321], [3.30797, 1.5035, 16.101976], [14.123071, 1.5035, 21.660323], [12.700054, 1.5035, 27.162653]]}}, "run_times": ["r²SCAN relaxation of a strained layer in the DFT code (20 atoms): 41 s on 16 vCPUs (AMD EPYC).", "r²SCAN bands and permittivity of a strained layer in the DFT code (20 atoms): 579 s on 16 vCPUs (Intel Xeon).", "r²SCAN, HSE06, dielectric-dependent hybrid and spin–orbit levels of a strained layer in the DFT code (20 atoms): 75 s on 16 vCPUs (AMD EPYC).", "r²SCAN relaxation of a strained layer in the DFT code (20 atoms): 17 s on 16 vCPUs (AMD EPYC).", "r²SCAN bands and permittivity of a strained layer in the DFT code (20 atoms): 79 s on 16 vCPUs (AMD EPYC).", "r²SCAN, HSE06, dielectric-dependent hybrid and spin–orbit levels of a strained layer in the DFT code (20 atoms): 54 s on 16 vCPUs (AMD EPYC).", "r²SCAN relaxation of the superlattice (100 atoms): 79 s on 16 vCPUs (AMD EPYC)."]}